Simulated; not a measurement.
{"material": "amorphous HfSiO₄", "defect": "In in place of Si", "method": "These results are calculated by density functional theory, in the hybrid HSE06 unless a key names another functional. The film is modelled by 6 periodic cells, with no surface, which were chosen from 8 for a low energy, a wide gap and few dangling bonds. First the learned potential PET-MAD-S 1.6 quenched them from the melt at about 70 K/ps, with springs to keep hot anions from pairing. r²SCAN then aged each by keeping whichever of over 100 local disturbances lowered it, and r²SCAN+rVV10 relaxed it to zero stress. Plain r²SCAN then relaxed its atoms once more. Each site is a random Si atom of a cell. The film only relaxes about the defect, and isn't melted or annealed with it, so an impurity that was there during growth may be bonded otherwise. Our plane-wave PAW DFT code relaxed each charge at fixed volume and spin, first in r²SCAN (500 eV) from distorted starts and from the neighbouring charges' structures, and then in HSE06 (450 eV) from the best of those, at Γ. Spin–orbit coupling and zero-point motion are left out. Charged cells have Kumagai and Oba's correction, and vertical levels that of Gake et al., both in our own code, with the film's dielectric constants from perturbation theory in r²SCAN, at Γ in one to three of its cells.", "known_error": "In our tests, mostly on vacancies, H and main-group guests in oxides and nitrides, a site's thermodynamic level in HSE06 moved by 0.05 eV in VASP at the same structures (root mean square), by 0.2 in a cell four times as large, and by 0.2 with 60% more starts, which moved a mean of six sites by 0.1. Most hardly moved, and a few by 1 eV or more. Those starts moved HSE06's vertical levels by 0.4 eV, and formation energies in both HSE06 and r²SCAN by 0.2, apart from two sites in Si₃N₄. Where we compared them, HSE06's gaps of such cells lay from about 1.5 eV under measured ones (SiO₂ and AlN) to about 1 over (Nb₂O₅), so whether a level near an edge is in a real film's gap isn't settled.", "check_against_measurements": "In HSE06, eleven vertical levels in amorphous oxides were 0.9 eV from measured absorption, photoemission and detrapping energies (root mean square), which misses our bar of 0.6, though an absorption also has the attraction that these leave out. The error in a change was 1.2 eV, against 2.1 for predicting none. HSE06's thermodynamic levels in two silicate glasses failed against redox potentials in melts: under 80% of pairs were in order, and changes were worse than predicting none. A melt compensates each charge and these cells don't, and the errors follow the defect's charge, by about 1 eV for each unit.", "definitions": "A level is the Fermi level at which two relaxed charges are equal in energy, whatever barrier lies between them. A vertical level keeps the atoms of its first charge, and has no attraction between electron and hole. Each method's edges are its own highest filled and lowest empty levels of the same cell with nothing added. They can be tail states, and they and the film's own traps can lie on the miscoordinated atoms that a fast quench leaves. U is the level at which a charge gains an electron less that at which it loses one. It is given only at sites where every carrier is on or beside the defect, and the spin on the In changes in both steps with no bond between anions made or broken, so its mean needn't be the difference of the mean levels. A carrier counts as spread if under about half of it lies in a sphere of 15 atoms' volume. So small a cell can't hold a shallow, hydrogen-like state. A state with no unpaired electron is spin-restricted. Each method has its own state of each charge, which is the lowest that it found, except that one with a spread carrier has to be 0.7 eV lower to count, and one with a carrier trapped elsewhere 0.5 eV. Charges that weren't tried can be lower, as the film itself can trap further carriers. A bond is any contact within 0.45 Å of the covalent radii's sum that no third atom bridges at over 80°. Formation energies have the Fermi level at the method's own valence edge, and exchange atoms with tetragonal In and Si. They leave out what the glass itself gained, where undoing the defect shows a gain. If the In held all the change, its formal valence would be the charge plus 4. An atom's spin or share is that in its Voronoi cell.", "charges_tried": ["0", "−1", "−2", "−3"], "site": "4 of 6", "place_angstrom": [8.33, 4.56, 3.47], "bonds_of_the_Si_that_was_there_in_r2scan": "O at 1.59, O at 1.62, O at 1.65, O at 1.66 Å", "the_host_cells_atoms_by_number_of_bonds_in_r2scan": {"Hf": {"5": 4, "6": 9, "7": 5}, "O": {"2": 37, "3": 33, "4": 2}, "Si": {"4": 18}}, "structure_before_relaxing_made_from_the_r2scan_host": {"lattice_angstrom": [[11.671, 0.136, -0.065], [0.136, 11.793, 0.113], [-0.066, 0.114, 11.023]], "positions_angstrom": {"Hf1": [11.41, 11.2, 8.56], "Hf2": [4.65, 9.94, 5.41], "Hf3": [6.62, 8.73, 2.95], "Hf4": [5.67, 0.86, 3.98], "Hf5": [9.27, 8.8, 1.05], "Hf6": [10.23, 3.2, 1.16], "Hf7": [3.83, 8.27, 1.97], "Hf8": [5.29, 6.45, 5.55], "Hf9": [5.61, 5.52, 9.22], "Hf10": [6.31, 8.98, 8.08], "Hf11": [10.28, 2.3, 8.36], "Hf12": [6.39, 11.01, 0.47], "Hf13": [8.24, 10.66, 5.15], "Hf14": [5.71, 2.35, 0.66], "Hf15": [7.97, 11.83, 8.65], "Hf16": [9.15, 7.39, 5.7], "Hf17": [7.79, 4.68, 6.71], "Hf18": [9.25, 2.15, 4.93], "O19": [7.54, 10.64, 6.95], "O20": [0.67, 1.09, 8.43], "O21": [11.48, 3.58, 7.49], "O22": [1.17, 6.86, 9.68], "O23": [1.81, 2.32, 6.34], "O24": [0.93, 4.69, 5.54], "O25": [10.71, 7.82, 8.32], "O26": [3.38, 10.98, 4.02], "O27": [9.76, 3.53, 10.1], "O28": [8.96, 8.13, 10.3], "O29": [9.8, 1.26, 1.34], "O30": [9.29, 5.88, 3.7], "O31": [0.27, 10.84, 6.74], "O32": [4.72, 10.29, 7.57], "O33": [9.98, 5.2, 1.3], "O34": [6.14, 0.87, 2.03], "O35": [3.28, 0.73, 7.89], "O36": [2.2, 9.01, 2.75], "O37": [5.1, 0.8, 10.74], "O38": [0.75, 9.47, 9.25], "O39": [7.55, 3.04, 0.27], "O40": [1.28, 7.79, 7.23], "O41": [2.63, 3.85, 2.88], "O42": [7.49, 4.55, 8.91], "O43": [5.82, 8.44, 6.19], "O44": [0.48, 3.04, 1.47], "O45": [7.77, 3.82, 4.8], "O46": [8.24, 8.19, 7.69], "O47": [6.71, 10.28, 9.63], "O48": [8.19, 11.91, 10.83], "O49": [2.85, 3.02, 0.34], "O50": [10.01, 11.86, 4.85], "O51": [3.21, 7.4, 0.32], "O52": [4.95, 3.49, 9.88], "O53": [6.02, 0.78, 8.04], "O54": [11.15, 2.63, 5.03], "O55": [9.58, 10.19, 8.83], "O56": [1.72, 5.28, 0.78], "O57": [2.62, 9.2, 5.48], "O58": [9.0, 2.96, 6.75], "O59": [11.02, 7.04, 5.2], "O60": [4.76, 8.36, 3.94], "O61": [8.16, 2.05, 8.95], "O62": [5.77, 5.23, 7.15], "O63": [3.35, 5.34, 9.81], "O64": [4.64, 2.51, 4.15], "O65": [10.49, 0.72, 9.95], "O66": [5.55, 7.44, 8.97], "O67": [5.17, 9.63, 1.46], "O68": [9.67, 0.57, 7.51], "O69": [6.45, 5.68, 0.0], "O70": [5.45, 6.95, 2.13], "O71": [7.2, 4.95, 2.42], "O72": [1.85, 6.92, 4.72], "O73": [10.32, 10.45, 0.78], "O74": [4.59, 5.15, 4.21], "O75": [0.56, 10.4, 4.23], "O76": [7.75, 9.99, 1.79], "O77": [9.26, 3.27, 3.03], "O78": [0.17, 5.55, 3.18], "O79": [9.28, 5.81, 6.89], "O80": [6.27, 10.54, 4.17], "O81": [7.31, 6.32, 5.37], "O82": [7.77, 7.42, 1.72], "O83": [2.49, 3.04, 8.75], "O84": [10.49, 7.73, 2.14], "O85": [10.0, 9.55, 5.61], "O86": [8.04, 8.71, 4.37], "O87": [7.51, 0.94, 4.7], "O88": [4.97, 3.69, 1.9], "O89": [4.8, 0.22, 5.76], "O90": [3.67, 6.99, 6.59], "Si91": [9.37, 8.56, 8.81], "Si92": [6.72, 6.18, 1.47], "Si93": [3.33, 3.66, 9.94], "Si94": [0.61, 7.98, 8.66], "Si95": [10.43, 6.18, 2.49], "Si96": [9.82, 11.92, 0.34], "Si97": [11.12, 10.73, 5.34], "Si98": [4.7, 0.16, 7.4], "Si99": [4.22, 3.85, 3.33], "Si100": [2.11, 9.98, 4.02], "Si101": [0.49, 3.26, 6.1], "Si102": [2.05, 1.76, 7.84], "Si103": [0.53, 5.99, 4.7], "Si104": [2.3, 6.34, 10.68], "Si105": [8.12, 3.38, 9.85], "Si106": [1.89, 3.8, 1.45], "Si107": [2.34, 7.66, 6.06], "In108": [8.33, 4.56, 3.47]}}, "gap_in_hse06_ev": 5.93, "gap_in_r2scan_ev": 4.77, "levels": [{"charges": "0/−1", "above_valence_edge_in_hse06_ev": 1.41, "below_conduction_edge_in_hse06_ev": 4.53, "above_valence_edge_in_r2scan_ev": 0.67, "notes_on_hse06": ["Here a carrier lies mainly on the film's atoms beyond the defect's first neighbours at charge 0, in a trap that the film has anyway or that the defect made."]}, {"charges": "−1/−2", "above_valence_edge_in_hse06_ev": 4.3, "below_conduction_edge_in_hse06_ev": 1.63, "above_valence_edge_in_r2scan_ev": 3.45}, {"charges": "−2/−3", "above_valence_edge_in_hse06_ev": 4.02, "below_conduction_edge_in_hse06_ev": 1.92, "above_valence_edge_in_r2scan_ev": 3.26}, {"charges": "−1/−3", "above_valence_edge_in_hse06_ev": 4.16, "below_conduction_edge_in_hse06_ev": 1.77, "above_valence_edge_in_r2scan_ev": 3.36}], "vertical_levels": [{"from_charge": "−1", "to_charge": "−2", "above_valence_edge_in_hse06_ev": 5.98, "below_conduction_edge_in_hse06_ev": -0.05, "notes_on_hse06": ["Here it lies within the conduction band."]}, {"from_charge": "−2", "to_charge": "−1", "above_valence_edge_in_hse06_ev": 2.7, "below_conduction_edge_in_hse06_ev": 3.23}, {"from_charge": "−2", "to_charge": "−3", "above_valence_edge_in_hse06_ev": 5.57, "below_conduction_edge_in_hse06_ev": 0.37}, {"from_charge": "−3", "to_charge": "−2", "above_valence_edge_in_hse06_ev": 2.74, "below_conduction_edge_in_hse06_ev": 3.2}], "u_by_charge_in_hse06_ev": {"−2": -0.28}, "states_in_hse06": [{"charge": "0", "unpaired_electrons": 1, "carriers": "some trapped elsewhere in the film", "lowest_of_the_charges_tried_at_fermi_levels": "below 1.41 eV", "formation_energy_in_r2scan_ev": 5.19, "bonds_of_the_added_In": "O at 2.08, O at 2.12, O at 2.14, O at 2.22, O at 2.28 Å", "atoms_with_most_spin": [{"atom": "O37", "spin": 0.71, "from_the_added_atom_angstrom": 5.5, "bonds": "Hf at 2.07, Hf at 2.09 Å"}, {"atom": "O34", "spin": 0.27, "from_the_added_atom_angstrom": 4.2, "bonds": "Hf at 2.02, Hf at 2.05 Å"}], "other_minima": [{"uncorrected_energy_over_this_in_hse06_ev": 0.24, "unpaired_electrons": 1}, {"uncorrected_energy_over_this_in_hse06_ev": 1.28, "unpaired_electrons": 1, "carriers": "on or beside the defect"}], "unpaired_electrons_tried_in_either_method": [1], "starts": {"HSE06": 3, "r²SCAN": 13}, "largest_force_ev_per_angstrom": 0.022, "relaxed_positions_of_atoms_that_moved_over_0.15_angstrom": {"Hf2": [4.64, 9.74, 5.34], "Hf3": [6.49, 8.4, 3.09], "Hf4": [5.36, 0.74, 3.96], "Hf5": [9.15, 8.7, 1.05], "Hf6": [10.33, 3.19, 1.43], "Hf7": [3.63, 8.81, 1.58], "Hf8": [5.48, 6.4, 5.87], "Hf10": [6.41, 8.8, 8.03], "Hf12": [6.36, 10.92, 0.25], "Hf14": [5.68, 2.91, 0.84], "Hf16": [9.1, 7.53, 5.46], "Hf17": [7.64, 4.27, 6.9], "Hf18": [9.13, 2.22, 4.86], "O22": [1.14, 6.74, 9.54], "O25": [10.84, 7.87, 8.16], "O26": [3.5, 11.3, 3.97], "O27": [9.85, 3.44, 10.28], "O28": [9.22, 8.07, 10.28], "O30": [9.11, 6.18, 3.77], "O32": [4.77, 10.06, 7.61], "O33": [9.9, 5.15, 1.41], "O34": [5.73, 1.25, 2.04], "O35": [3.28, 0.57, 7.93], "O36": [2.07, 9.62, 2.52], "O37": [5.4, 1.18, 10.96], "O39": [7.6, 3.11, 0.43], "O40": [1.6, 7.87, 7.24], "O41": [2.93, 4.02, 2.86], "O42": [7.64, 4.65, 9.12], "O43": [6.2, 8.51, 5.93], "O44": [0.67, 3.06, 1.61], "O45": [7.45, 3.59, 5.06], "O47": [6.81, 10.16, 9.55], "O49": [3.23, 3.18, 0.48], "O50": [9.9, 11.97, 4.91], "O51": [2.97, 7.53, 0.21], "O53": [5.95, 0.6, 8.22], "O57": [2.44, 9.5, 5.25], "O58": [9.16, 2.96, 6.81], "O59": [10.87, 6.72, 5.6], "O60": [4.52, 8.75, 3.48], "O62": [5.73, 4.73, 7.26], "O64": [4.45, 2.42, 4.34], "O65": [10.58, 0.61, 10.04], "O66": [5.38, 7.07, 7.9], "O67": [4.59, 10.2, 0.67], "O69": [6.48, 7.27, -0.99], "O70": [5.32, 7.6, 1.47], "O71": [5.96, 5.26, 0.31], "O72": [1.57, 7.04, 4.71], "O73": [10.12, 10.41, 0.96], "O74": [4.41, 5.06, 4.83], "O75": [0.58, 10.92, 4.2], "O76": [7.34, 9.7, 1.55], "O77": [9.13, 3.25, 3.1], "O78": [-0.03, 5.52, 3.36], "O79": [7.83, 6.09, 6.23], "O81": [6.43, 6.58, 4.01], "O82": [7.69, 7.12, 1.53], "O83": [2.53, 2.9, 8.9], "O85": [10.08, 9.59, 5.42], "O86": [8.24, 8.8, 4.1], "O87": [7.36, 0.88, 4.56], "O88": [5.61, 4.0, 2.65], "O89": [4.84, 0.0, 5.85], "O90": [3.86, 7.67, 5.89], "Si92": [6.41, 6.8, 0.57], "Si95": [10.27, 6.18, 2.58], "Si97": [11.1, 10.88, 5.29], "Si98": [4.71, -0.06, 7.47], "Si99": [4.32, 3.9, 3.74], "Si100": [2.11, 10.45, 3.88], "Si103": [0.42, 5.91, 4.86], "Si105": [8.22, 3.39, 10.01], "Si106": [2.06, 3.86, 1.52], "Si107": [2.29, 7.95, 5.81], "In108": [7.51, 4.84, 3.4]}}, {"charge": "−1", "unpaired_electrons": 0, "lowest_of_the_charges_tried_at_fermi_levels": "above 1.41 eV and below 4.16 eV", "formation_energy_in_r2scan_ev": 5.86, "correction_included_in_hse06_ev": 0.08, "bonds_of_the_added_In": "O at 2.13, O at 2.15, O at 2.15, O at 2.17, O at 2.21 Å", "unpaired_electrons_tried_in_either_method": [0], "starts": {"HSE06": 1, "r²SCAN": 16}, "largest_force_ev_per_angstrom": 0.054, "relaxed_positions_of_atoms_that_moved_over_0.15_angstrom": {"Hf2": [4.66, 10.49, 5.02], "Hf3": [6.31, 8.17, 3.44], "Hf4": [6.14, 1.61, 4.41], "Hf5": [8.91, 8.7, 1.02], "Hf6": [10.28, 3.04, 1.58], "Hf7": [3.75, 8.87, 1.41], "Hf8": [5.19, 5.99, 6.14], "Hf9": [5.78, 5.62, 9.4], "Hf10": [6.3, 9.04, 7.68], "Hf11": [10.5, 2.39, 8.41], "Hf12": [6.33, 11.01, 0.19], "Hf14": [5.96, 2.95, 1.14], "Hf15": [8.08, 11.84, 8.48], "Hf16": [8.96, 7.33, 5.58], "Hf17": [7.61, 4.0, 7.1], "Hf18": [9.83, 1.86, 5.14], "O21": [11.79, 3.71, 7.75], "O22": [1.24, 6.72, 9.4], "O23": [2.29, 2.6, 6.78], "O24": [0.91, 4.5, 5.47], "O26": [2.95, 11.22, 4.23], "O27": [9.97, 3.44, 10.14], "O30": [8.8, 5.98, 3.83], "O31": [0.26, 10.68, 6.71], "O32": [4.77, 10.44, 7.26], "O33": [9.54, 4.92, 1.54], "O34": [7.04, 2.64, 2.86], "O35": [3.43, 0.69, 8.18], "O36": [2.16, 9.38, 2.43], "O37": [5.68, 1.14, 11.82], "O39": [7.81, 3.01, 0.35], "O40": [1.25, 7.98, 7.09], "O41": [2.56, 4.19, 3.01], "O42": [7.71, 4.79, 9.21], "O43": [5.82, 8.79, 5.59], "O45": [6.78, 3.39, 5.38], "O47": [6.74, 10.25, 9.29], "O48": [8.21, 11.95, 10.55], "O49": [3.23, 3.27, 0.74], "O50": [10.17, 11.59, 4.73], "O51": [2.96, 7.57, 0.13], "O52": [5.13, 3.49, 10.08], "O54": [11.71, 2.11, 5.65], "O57": [2.8, 9.01, 5.13], "O58": [9.42, 3.19, 6.66], "O59": [10.73, 6.57, 5.61], "O60": [4.77, 9.4, 3.23], "O61": [8.2, 2.39, 8.72], "O62": [5.64, 4.61, 7.57], "O63": [3.47, 5.35, 9.91], "O64": [4.4, 2.32, 3.69], "O66": [5.69, 7.13, 7.92], "O67": [4.54, 10.22, 0.3], "O68": [9.78, 0.68, 7.46], "O69": [6.02, 7.3, -0.62], "O70": [5.04, 7.3, 1.87], "O71": [6.22, 5.16, 0.47], "O72": [1.46, 6.89, 4.7], "O73": [10.02, 10.34, 0.79], "O74": [4.2, 4.66, 5.04], "O75": [0.47, 9.88, 4.24], "O76": [7.25, 9.82, 1.46], "O77": [9.88, 2.87, 3.49], "O78": [-0.29, 5.47, 3.33], "O79": [7.88, 5.79, 6.38], "O80": [6.41, 11.29, 4.18], "O81": [6.18, 6.43, 4.39], "O82": [7.45, 7.23, 1.76], "O83": [2.53, 2.84, 9.35], "O84": [10.1, 7.54, 2.08], "O85": [9.94, 9.33, 5.65], "O86": [8.08, 8.76, 4.19], "O87": [7.95, 1.0, 5.23], "O88": [5.22, 4.43, 2.61], "O89": [4.81, 0.69, 5.82], "O90": [3.5, 6.88, 6.46], "Si92": [6.19, 6.72, 0.86], "Si93": [3.55, 3.69, 10.21], "Si95": [9.94, 6.04, 2.62], "Si97": [11.12, 10.39, 5.34], "Si99": [4.04, 3.9, 3.64], "Si101": [0.82, 3.21, 6.39], "Si102": [2.24, 1.77, 8.17], "Si103": [0.27, 5.81, 4.8], "Si105": [8.35, 3.48, 9.97], "Si106": [1.93, 3.94, 1.55], "Si107": [2.25, 7.65, 5.88], "In108": [7.15, 4.65, 3.67]}}, {"charge": "−2", "unpaired_electrons": 1, "carriers": "on or beside the defect", "formation_energy_in_r2scan_ev": 9.31, "correction_included_in_hse06_ev": 0.45, "bonds_of_the_added_In": "O at 2.15, O at 2.23, O at 2.33, O at 2.43 Å", "atoms_with_most_spin": [{"atom": "In108", "spin": 0.52}], "unpaired_electrons_tried_in_either_method": [1], "starts": {"HSE06": 1, "r²SCAN": 26}, "largest_force_ev_per_angstrom": 0.015, "relaxed_positions_of_atoms_that_moved_over_0.15_angstrom": {"Hf2": [4.67, 10.34, 5.11], "Hf3": [6.46, 8.24, 3.25], "Hf4": [6.04, 1.57, 4.48], "Hf5": [8.99, 8.75, 0.99], "Hf6": [10.15, 3.12, 1.56], "Hf7": [3.75, 8.79, 1.45], "Hf8": [5.28, 6.22, 6.02], "Hf9": [5.73, 5.56, 9.34], "Hf10": [6.31, 8.98, 7.77], "Hf11": [10.48, 2.39, 8.37], "Hf12": [6.32, 10.97, 0.2], "Hf14": [6.02, 2.85, 1.09], "Hf15": [8.05, 11.86, 8.51], "Hf16": [9.04, 7.36, 5.55], "Hf17": [7.55, 4.06, 6.98], "Hf18": [9.7, 1.91, 5.12], "O21": [11.8, 3.67, 7.67], "O22": [1.21, 6.73, 9.43], "O23": [2.24, 2.48, 6.68], "O24": [0.96, 4.47, 5.42], "O26": [3.04, 11.18, 4.19], "O27": [9.97, 3.5, 10.05], "O30": [8.97, 6.24, 3.82], "O32": [4.74, 10.32, 7.39], "O33": [9.66, 5.06, 1.51], "O34": [6.73, 1.99, 2.72], "O35": [3.37, 0.63, 8.2], "O36": [2.16, 9.3, 2.48], "O37": [5.57, 1.13, 11.49], "O39": [7.93, 3.04, 0.39], "O40": [1.27, 8.03, 7.14], "O41": [2.51, 4.14, 2.99], "O42": [7.65, 4.73, 9.14], "O43": [5.77, 8.61, 5.74], "O45": [6.84, 3.38, 5.24], "O47": [6.75, 10.24, 9.37], "O48": [8.22, 11.93, 10.59], "O49": [3.03, 3.19, 0.66], "O50": [10.13, 11.64, 4.75], "O51": [2.95, 7.55, 0.14], "O52": [5.06, 3.5, 10.05], "O54": [11.61, 2.13, 5.53], "O57": [2.78, 9.03, 5.19], "O58": [9.38, 3.21, 6.67], "O59": [10.79, 6.54, 5.69], "O60": [4.77, 9.27, 3.27], "O61": [8.17, 2.31, 8.75], "O62": [5.63, 4.67, 7.44], "O64": [4.26, 2.41, 4.12], "O66": [5.69, 7.09, 7.94], "O67": [4.55, 10.15, 0.36], "O69": [6.1, 7.27, -0.72], "O70": [5.14, 7.29, 1.76], "O71": [6.26, 5.13, 0.41], "O72": [1.49, 6.91, 4.77], "O73": [10.08, 10.38, 0.77], "O74": [4.26, 4.96, 4.85], "O75": [0.49, 9.98, 4.23], "O76": [7.27, 9.79, 1.55], "O77": [9.68, 2.93, 3.46], "O78": [-0.2, 5.56, 3.34], "O79": [7.83, 5.84, 6.28], "O80": [6.4, 11.14, 4.29], "O81": [6.28, 6.53, 4.22], "O82": [7.56, 7.23, 1.64], "O83": [2.53, 2.88, 9.21], "O84": [10.25, 7.66, 2.0], "O85": [10.0, 9.35, 5.67], "O86": [8.1, 8.82, 4.25], "O87": [7.87, 0.98, 5.34], "O88": [5.11, 4.15, 2.46], "O89": [4.75, 0.5, 5.86], "O90": [3.52, 6.91, 6.53], "Si92": [6.29, 6.7, 0.77], "Si93": [3.48, 3.67, 10.19], "Si95": [10.07, 6.18, 2.59], "Si97": [11.13, 10.46, 5.34], "Si99": [4.01, 3.92, 3.66], "Si101": [0.8, 3.15, 6.31], "Si102": [2.22, 1.74, 8.11], "Si103": [0.31, 5.81, 4.84], "Si105": [8.34, 3.46, 9.92], "Si106": [1.84, 3.93, 1.55], "In108": [7.22, 4.73, 3.5]}}, {"charge": "−3", "unpaired_electrons": 0, "carriers": "on or beside the defect", "lowest_of_the_charges_tried_at_fermi_levels": "above 4.16 eV", "formation_energy_in_r2scan_ev": 12.57, "correction_included_in_hse06_ev": 1.09, "bonds_of_the_added_In": "O at 2.31, O at 2.41, Hf at 3.19 Å", "unpaired_electrons_tried_in_either_method": [0, 2], "starts": {"HSE06": 1, "r²SCAN": 42}, "largest_force_ev_per_angstrom": 0.011, "relaxed_positions_of_atoms_that_moved_over_0.15_angstrom": {"Hf2": [4.68, 10.28, 5.15], "Hf3": [6.52, 8.28, 3.16], "Hf4": [5.99, 1.53, 4.5], "Hf5": [9.06, 8.78, 0.94], "Hf6": [10.02, 3.13, 1.59], "Hf7": [3.77, 8.79, 1.47], "Hf8": [5.33, 6.17, 5.93], "Hf10": [6.29, 8.91, 7.84], "Hf11": [10.5, 2.4, 8.32], "Hf12": [6.34, 10.98, 0.2], "Hf14": [6.07, 2.84, 1.1], "Hf15": [8.04, 11.84, 8.5], "Hf16": [8.99, 7.31, 5.53], "Hf17": [7.51, 3.99, 6.97], "Hf18": [9.68, 1.85, 5.13], "O21": [11.84, 3.65, 7.62], "O22": [1.14, 6.74, 9.53], "O23": [2.24, 2.41, 6.6], "O24": [0.97, 4.44, 5.38], "O26": [3.04, 11.12, 4.23], "O27": [9.98, 3.56, 9.92], "O30": [9.05, 6.38, 3.74], "O31": [0.28, 10.68, 6.72], "O33": [9.71, 5.13, 1.48], "O34": [6.65, 1.85, 2.71], "O35": [3.37, 0.61, 8.2], "O36": [2.17, 9.25, 2.51], "O37": [5.6, 1.14, 11.4], "O39": [8.02, 3.07, 0.36], "O40": [1.4, 8.0, 7.24], "O41": [2.39, 4.02, 3.0], "O42": [7.62, 4.72, 9.11], "O43": [5.76, 8.6, 5.84], "O44": [0.31, 3.14, 1.57], "O45": [6.77, 3.21, 5.36], "O47": [6.77, 10.24, 9.4], "O48": [8.24, 11.94, 10.58], "O49": [2.76, 3.12, 0.55], "O50": [10.14, 11.58, 4.76], "O51": [2.94, 7.56, 0.16], "O52": [5.0, 3.51, 10.11], "O54": [11.61, 2.09, 5.51], "O55": [9.63, 10.19, 8.68], "O56": [1.56, 5.36, 0.81], "O57": [2.8, 8.97, 5.22], "O58": [9.39, 3.19, 6.65], "O59": [10.73, 6.43, 5.73], "O60": [4.78, 9.22, 3.29], "O61": [8.15, 2.31, 8.72], "O62": [5.6, 4.62, 7.42], "O63": [3.35, 5.34, 9.97], "O64": [4.24, 2.39, 4.14], "O66": [5.64, 7.03, 7.89], "O67": [4.57, 10.15, 0.4], "O68": [9.76, 0.67, 7.43], "O69": [6.13, 7.3, -0.81], "O70": [5.2, 7.33, 1.68], "O71": [6.29, 5.17, 0.36], "O72": [1.4, 6.93, 4.83], "O73": [10.16, 10.41, 0.71], "O74": [4.36, 4.96, 4.62], "O75": [0.5, 9.92, 4.26], "O76": [7.34, 9.83, 1.54], "O77": [9.67, 2.89, 3.49], "O78": [-0.17, 5.59, 3.33], "O79": [7.77, 5.79, 6.22], "O80": [6.39, 11.06, 4.32], "O81": [6.34, 6.66, 4.2], "O82": [7.62, 7.28, 1.55], "O83": [2.58, 2.93, 9.07], "O84": [10.36, 7.71, 1.91], "O85": [10.0, 9.28, 5.7], "O86": [8.11, 8.83, 4.25], "O87": [7.87, 0.92, 5.32], "O88": [4.79, 3.93, 2.15], "O89": [4.74, 0.43, 5.89], "O90": [3.52, 6.76, 6.44], "Si92": [6.35, 6.74, 0.68], "Si93": [3.41, 3.67, 10.2], "Si95": [10.14, 6.24, 2.54], "Si97": [11.13, 10.4, 5.36], "Si99": [3.95, 3.84, 3.54], "Si101": [0.82, 3.11, 6.25], "Si102": [2.23, 1.74, 8.06], "Si103": [0.27, 5.79, 4.86], "Si105": [8.36, 3.48, 9.87], "Si106": [1.72, 3.9, 1.55], "In108": [7.32, 4.76, 3.32]}}]}